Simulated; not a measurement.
{"formula": "HfCoNiPt", "space_group": "Pmmm", "property": "orbital make-up of the electronic states", "method": {"name": "r²SCAN, with Löwdin's projections of the states", "program": "our DFT code", "known_error": "In our tests on 61 crystals, our DFT code and VASP agreed within 0.05 eV on a centre and 1 point on a share nine times in ten, but another choice of orbitals often changes a share by 10 to 60% of itself, and typically moves a centre by 0.1 eV, or by 0.3 for an early metal's d and 0.7 for a metal's p."}, "notes": ["Our DFT code projects the states on free atoms' orbitals, made orthogonal by Löwdin's method, and our own script averages over energy, so counts and shares are approximate.", "A shell's centre is the mean energy of the middle 80% of its filled states, over all its element's atoms, and its marks are the means around their 10% and 90% points. Its count includes its share of the bonds, so a formally empty shell has one too.", "Energies are from the Fermi level, and states are counted down to −12 eV, or −17 for Hf 5d. A shell may have gaps between its marks, so its centre is a mean and needn't be a level. Weight in a distant band can pull a mark far out, and the centre too.", "Densities of states are of both spins, and are converged to about 5%, except beside narrow peaks and in dips. Those at the Fermi level are averaged over about 0.1 eV, so beside a steep edge they take in its tail.", "The rest of the states lies in shells that aren't named, such as most elements' outer s, or in no orbital, as between the atoms. Most metals' empty p shells aren't projected on, so their neighbours' counts and shares take in part of that weight.", "These states are calculated without spin–orbit coupling, which would split Hf 5d and Pt 5d.", "The remaining notes are on the crystal's structure and ground state.", "r²SCAN puts the magnetic metals Cr, Fe and Co too low in energy beside many of their compounds, so one that has been made can seem unstable, most of all where that element is among its competing phases.", "r²SCAN can give a metal moments that are too large, or that the real one lacks, and can choose the wrong order."], "structure": {"cell": {"a": 3.726, "b": 3.802, "c": 3.907}, "sites": [["Hf", "1a", 0, 0, 0], ["Co", "1f", 0.5, 0.5, 0], ["Ni", "1d", 0.5, 0, 0.5], ["Pt", "1g", 0, 0.5, 0.5]], "relaxed_in": "r²SCAN", "starting_structure": "a calculated one from the Alexandria database"}, "values": {"filled_shells": {"Hf 5d": {"electrons_per_atom": 3.1, "centre_eV": -3.53, "lower_mark_eV": -6.0, "upper_mark_eV": -1.2}, "Co 3d": {"electrons_per_atom": 7.9, "centre_eV": -1.94, "lower_mark_eV": -4.0, "upper_mark_eV": -0.8}, "Ni 3d": {"electrons_per_atom": 8.8, "centre_eV": -2.18, "lower_mark_eV": -4.0, "upper_mark_eV": -1.2}, "Pt 5d": {"electrons_per_atom": 8.9, "centre_eV": -4.41, "lower_mark_eV": -5.8, "upper_mark_eV": -1.9}}, "states_at_the_fermi_level_per_eV_per_atom": 0.31, "mean_states_per_eV_per_atom_in_ranges_from_the_fermi_level": {"−1.5 to 0 eV": 1.03, "−0.3 to 0 eV": 0.29, "0 to 0.3 eV": 0.47, "0 to 1.5 eV": 0.6}, "shares_at_the_fermi_level_percent": {"Co 3d": 47, "Ni 3d": 26, "Pt 5d": 12, "Hf 5d": 6, "the rest": 9}, "states_at_the_fermi_level_per_eV_per_atom_of_its_element": {"Hf 5d": 0.074, "Co 3d": 0.59, "Ni 3d": 0.32, "Pt 5d": 0.15}}, "ground_state": {"method": "r²SCAN", "program": "our DFT code", "energy_above_hull_meV_per_atom": 66, "magnetic_order": "ferromagnetic"}, "notes_on_the_results": {"notes": ["Within 1.5 eV of the Fermi level the density of states, per eV and atom and averaged over about 0.1 eV, is highest (1.95) at the lower end of that range. Within 1.5 eV of the Fermi level it is lowest (0.28) at −0.10 eV."]}, "run_times": {"this_property": ["Our DFT code, r²SCAN single point with density of states (4 atoms, 810 k-points, 5,202-point k-mesh for the density of states, spin-polarised): 37 s on 16 vCPUs (AMD EPYC)."]}}